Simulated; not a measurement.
{"formula": "SnMoO2", "space_group": "C2/m", "property": "surface energy and work function", "of": {"face": "(0 0 1)", "termination": "half a plane of Sn, with O at 2.30 Å beneath it as cut"}, "method": {"name": "r²SCAN+rVV10 on a slab", "program": "dft", "known_error": "In our r²SCAN tests on four faces of Fe and Ni, work functions were 0.25 to 1.0 eV too low, and Fe's mean surface energy matched measurement; other magnets' are untested."}, "notes": ["The slab was started in the crystal's magnetic order, and no other was tried at the face.", "The surface stress is rough: in our test on one face of a metal, it went from 0.8 to 1.9 N/m with the mesh and the thickness.", "The moments are sizes, for each element's outermost atoms, however deep those lie. Each is within a sphere whose radius is about 0.4 of its atom's shortest bond, so a change in that bond at the face changes the value by that alone.", "The cut leaves half of one plane on each side, and a face that ends in a whole plane can have very different values.", "The cut breaks 11.8 Sn–O (2.30 Å) and 11.8 Sn–Sn (3.05 Å) bonds per nm², for the two new faces together.", "In r²SCAN+U+rVV10 (U = 2.7 eV on Mo) the crystal is a metal. Here it's relaxed and cut without the U, which our slabs keep only for closed shells, or for magnets with a clear gap. The slab's d or f electrons may still have settled in other orbitals than the crystal's, which isn't checked directly.", "The slab's atoms weren't shaken in DFT, so any distortion that orders the orbitals at the face may have been missed. In our tests with a U on six faces whose ions have a choice of orbitals, shaking lowered two surface energies, by 12 and 23%.", "The slab is bare and stoichiometric. A learned potential (PET-OMat) chose its cut and starting positions, from which r²SCAN+rVV10 relaxed it. A reconstruction may have been missed, and no other thickness was tried.", "The values leave out spin–orbit coupling.", "The remaining notes are on the crystal's structure and ground state.", "A non-collinear magnetic order, of which none was calculated, may be lower.", "Without a U, r²SCAN+rVV10 can turn an insulating oxide or halide with moments into a metal.", "r²SCAN+rVV10 can give a metal moments that are too large, or that the real one lacks, and can choose the wrong order."], "caution": "Some of these results are doubtful; see the notes after them.", "structure": {"cell": {"a": 5.156, "b": 3.276, "c": 6.995, "beta": 102.17}, "sites": [["Sn", "2a", 0, 0, 0], ["Mo", "2d", 0, 0.5, 0.5], ["O", "4i", 0.1025, 0, 0.3363]], "relaxed_in": "r²SCAN+rVV10", "starting_structure": "a calculated one from the Alexandria database", "slab": {"atoms": 32, "thickness_A": 13.7, "surface_cell": {"a": 3.28, "b": 10.31, "gamma": 90.0}}}, "values": {"surface_energy_J_per_m2": 0.49, "work_function_eV": 3.92, "tensile_surface_stress_averaged_over_directions_N_per_m": 6.6, "outer_atoms_move_out_from_slab_middle_A": {"Sn": {"least": -0.31, "greatest": 0.01}}, "moment_within_spheres_of_topmost_atoms_μB": {"Mo": 0.95}, "their_moment_within_spheres_in_the_crystal_μB": {"Mo": 1.51}}, "ground_state": {"method": "r²SCAN+rVV10", "program": "dft", "energy_above_hull_meV_per_atom": 242, "magnetic_order": "antiferromagnetic"}, "notes_on_the_results": {"notes": ["The final run, on a finer mesh than the relaxation's, leaves forces of up to 0.20 eV/Å, so the moves are rough.", "Another cut of this face gives 0.74 J/m², as the mean of its two sides.", "The remaining notes are on the crystal's structure and ground state.", "The crystal's relaxation began in space group P3m1 with 4 atoms in the primitive cell, and didn't keep that symmetry."]}, "run_times": {"this_property": ["The learned potential PET-OMat, first guess at the structure, which DFT may not use (8 atoms): 8 s on 4 vCPUs (Intel Xeon).", "The learned potential PET-OMat, screening and relaxations of candidate slabs, 3 runs (at most 96 atoms): from 64 s (1 face) to 4.4 min (14 faces) on 16 vCPUs (AMD EPYC), summing to 7.1 min.", "r²SCAN+rVV10 relaxation in a fixed cell (16 atoms, 77 k-points, spin-polarised, cell with vacuum, 19 steps): 8 s on one H100 GPU.", "r²SCAN+rVV10 relaxation in a fixed cell, 4 runs (spin-polarised, cell with vacuum): from 2.2 min (32 atoms, 44 k-points, 11 steps) to 15 min (64 atoms, 18 k-points, 29 steps) on 16 vCPUs, summing to 33 min.", "r²SCAN+rVV10 single point (16 atoms, 187 k-points, spin-polarised, cell with vacuum): 8.7 min on 4 vCPUs (AMD EPYC 7R43).", "r²SCAN+rVV10 single point (8 atoms, 1,870 k-points, spin-polarised): 4 s on one H100 GPU.", "r²SCAN+rVV10 single point, 8 runs (spin-polarised): from 36 s (8 atoms, 1,728 k-points) to 4.3 min (40 atoms, 72 k-points, cell with vacuum) on 16 vCPUs, summing to 15 min.", "Together these used 15 vCPU-hours and 12 s of an H100.", "These runs were for 5 cuts of its faces together."]}}